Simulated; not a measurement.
{"title": "Selective deposition: HfI₄ [hafnium tetraiodide] on a layer of the inhibitor Hacac [acetylacetone (enol)] on bare Ru(0001)", "layer": {"each_molecule_binds_by": "Hacac → C₅H₇O₂* + ½ H₂", "molecules_in_the_full_cell": 4, "molecules_per_nm2": 2.5, "note": "The layer is taken as given here, whether or not it would form and last at a process's temperature."}, "notation": "A star marks what is bound to the surface, and an inhibitor's group is written as its formula in square brackets.", "series": [{"series": "Selective deposition: HfI₄ [hafnium tetraiodide] on a layer of Hacac [acetylacetone (enol)] on each surface", "what_changes": "the surface"}, {"series": "Selective deposition: each precursor on a layer of Hacac [acetylacetone (enol)] on bare Ru(0001)", "what_changes": "the precursor"}, {"series": "Selective deposition: HfI₄ [hafnium tetraiodide] on a layer of each inhibitor on bare Ru(0001)", "what_changes": "the inhibitor"}], "method": {"slab": "The slab was cut from the bulk crystal, with 4 atomic layers. The lowest 2 are held at the bulk's places. Its pattern was then repeated in a wider cell. Learned potentials proposed the layer's packing. For this record DFT relaxed all but the 50 held atoms of the slab's 156 (Ru₁₀₀C₂₀H₂₈O₈), in a periodic cell of 13.49 by 13.49 Å at 120° (1.57 nm²) that is 27.5 Å high. Those atoms and that height are the full layer's.", "dft": "Plane-wave PAW DFT, with a cutoff of 540 eV (around which the plane waves fade out), a 2×2 mesh of k-points shifted from Γ by 0.5 and 0.5 of a step, Gaussian smearing of 0.2 eV and a dipole correction. Each gas is one molecule in a box, at the same cutoff. Structures were converged on r²SCAN+rVV10's own forces, to 0.05 eV/Å, or at worst 0.1, unless a doubt says otherwise, by our optimiser, in which a learned potential only chooses the next point. Each energy is then a single point with a search for lower electronic states, magnetic ones included. The values in optB88-vdW and rev-vdW-DF2 are such single points on r²SCAN+rVV10's structures, and not those methods' own minima or saddles.", "search": "The structures were proposed by the potential PET-MAD (PET-MAD-S 1.6, learned from r²SCAN without spin), with D3(BJ) added. For binding, the whole precursor was dropped on the layer from up to 32 starts, and the lowest were briefly annealed with the layer. A reaction's own start counts as bound too, unless the potential's way in to it has a hump that would hinder it. A lower start behind such a hump is noted, or listed as a reaction if it binds by over 1.8 eV. Each search's energies count from the lowest, in DFT, of a few forms of the layer alone, among them any lower one that it had itself made. These reactions were searched, unless a note says otherwise: the sort that is fastest on the clean face and up to two others, at the roomiest places that the layer leaves, and the likeliest of a few sorts of attack on the inhibitor. For each, the precursor was lowered into the layer from up to 32 starts, held with its bonds half made, and annealed. The lowest structures were climbed to saddles, or scanned along those bonds. Where the top was low, the precursor was also drawn back out by stages, to look for a higher point on its way in. DFT then converged the best path's top and its products, but didn't follow the path between them. A saddle has a negative curvature in DFT along the reacting bonds, and may have soft unstable motions besides. Where none was reached, the top is a structure that springs held, without the springs' energy, which can lie above or below the true saddle. Where the way in has a top too, the values are for the one whose free energy at 500 K is estimated to be higher, and each rate takes whichever is higher by its own method and temperature. A second learned potential also annealed some of the best structures, and its structure is used where DFT found that clearly lower. A lower pose or path, or another reaction altogether, may exist.", "warnings": "The optimiser's points go through the program's interface for dynamics, which can warn of a trajectory's energy whenever the search jumps to an unrelated structure. A real change of electronic state at a given structure shows against its single point, and is then listed as a doubt.", "states": "All of these are r²SCAN+rVV10's, unless a key names another method. An atom's number is its place in the cell, and a bonded neighbour is any atom within about 1.3 times the sum of the covalent radii, which at a saddle can be a mere contact. Energies count from the surface before the step, with any arriving gas far away. The dipole is the whole cell's, and is positive where its positive end is on top. The room above a site is the mean distance to the inhibitors' nearest heavy atom from points 1.5, 3 and 4.5 Å above it, each counted up to 6 Å. Positions are those of the precursor and the atoms that hold it, with the vacuum along +z.", "rates": "Rates are by transition-state theory, from each named method's energies on r²SCAN+rVV10's structures, with a value for each temperature. The spread is the range of the methods' logarithms. rev-vdW-DF2 and optB88-vdW are close kin, so their agreement shows little. Gases are ideal, with their translation, rigid rotation, symmetry number and spin. Vibrations from the clean face are r²SCAN+rVV10's harmonic ones for the same sort of state without the inhibitor, so they leave out any entropy that crowding takes. Estimated vibrations come from a rule of ours, which turns a gas's rigid motions into soft vibrations and is fitted to calculated ones, so their prefactors are only typical ones. On 919 calculated states, most of them outside that fit, it misses the free energy's thermal part by 12% on average (about 13-fold in a rate at 280 °C), and by far more with bulky ligands, so it's shifted to match a like calculated state where there is one. Every site is taken to cover 0.2 nm², to match the calculated one, to ignore its neighbours and to trap each molecule that strikes it while it's empty. Desorption follows from that by detailed balance. “At once” marks a constant over kT/h, about 10¹³ s⁻¹, where this theory fails and no spread is given. A reaction's rate is how fast an unreacted site is converted for good, if that were its only reaction. A product can fall back until its by-product leaves, or until a further step uses it up, which is assumed to take a second. Only the time that a site spends unreacted is counted, so a rate can exceed that step's. A reaction with no barrier, whose product lies below the bound molecule, is taken straight from the gas, with no wait as that molecule, so its rate is an upper limit. The rate includes the wait for a molecule, so it can't exceed the collisions, and methods that all reach that limit may still differ on the barrier. Tunnelling, other conformers and a weakly bound molecule's free gliding are left out, so the spread isn't the whole error. These are single steps on an ideal face, and not rates of growth."}, "known_errors": ["This method's transition states missed our check against measurements: r²SCAN+rVV10 put 18 of 19, mostly of small molecules on silicon and metals, lower against the gas than experiments do, and was off by 0.38 eV on average (76% of their mean size, or 3.7 decades in a rate at 250 °C), and rev-vdW-DF2 by 0.30 eV (59%). A second check judged r²SCAN+rVV10's mean errors by pass marks that we fixed beforehand. Its measurements are mostly of small molecules, and its desorptions mostly of weakly bound ones, near 200 K. The 55 free-energy barriers to desorption from metals were 22% off, mostly too high, which passes, but is no better than guessing one value for all (rev-vdW-DF2 was 30% off, mostly too low, and misses). Without Au and Ag r²SCAN+rVV10's error is 32%, which would miss. The 31 on bare oxides and graphite were 18% off, which passes (rev-vdW-DF2 was 29% off, and misses). The 20 prefactors of desorption were 1.5 decades off, mostly too high, which only just passes, but is no better than guessing one value for all. The 16 free-energy barriers to a first reaction on metals were 26% off, mostly too low, which misses (rev-vdW-DF2 was 26% off, mostly too low, and misses). The 14 free-energy barriers to a layer's decomposition on metals were 51% off, mostly too high, which misses, and is no better than guessing one value for all (rev-vdW-DF2 was 50% off, and misses). The worst was four times too high, in a perfect layer that left its fragments no free site, and 3 more layers gave no value. The 10 chances that a precursor reacts at a collision were 4.2 decades off, too high in 8, which misses, and is no better than guessing one value for all (rev-vdW-DF2 was 4.0 decades off, too high in 8, and misses). About half of those references are our estimates from the dose that saturates a face, whereas the calculation is for its best site. The 12 chances that H₂ or CH₄ reacts at a collision with a metal were 1.6 decades off, too high in 12, which passes (rev-vdW-DF2 was 1.0 decades off, too high in 10, and passes). The 43 full layers' densities were 27% off, which misses. On metals the outcome was right for 42 of 43 molecules that react on heating, and 18 of 27 that leave whole, which misses. Another 5 of its slowest cases hadn't ended. No rate was checked for a precursor of Mo, Ru or Hf, on a native oxide, or for any precursor on a layer.", "The layer is one packing in a small periodic cell, on an ideal slab, and a missing molecule repeats in every cell. A real layer has a range of gaps, and boundaries and dirt, and can spread aside to make room. A co-reactant can also change it, as by hydrolysing a silane's remaining ligands. So these numbers don't say whether a real film grows. No barrier in a layer has been checked against a measurement.", "Forty cases on layers were searched again, from another seed and with twice the effort. In r²SCAN+rVV10, 76 bound states moved by 0.06 eV on average (5% of the binding), and three were lower by 0.2 to 0.9 eV. 126 reactions' tops moved by 0.15 eV (13% of their mean distance from the gas's level): 12 were lower by 0.2 to 1.3 eV, and 14 higher by 0.2 to 1.0. So the fastest rate at 250 °C moved over a hundredfold on 17 of 75 faces. Both searches share their potentials and their rules for sites, and can miss the same path.", "Outside the rates, energies are electronic ones, extrapolated to no smearing, with no zero-point, thermal or entropy terms and no spin–orbit coupling. They hold for this slab and coverage, and the slab's size wasn't varied for this case.", "These are calculated steps on ideal slabs, and no forecast of whether or where a film grows, even where the methods agree. A rule that we built on such steps called 22 of 50 published cases of selective deposition rightly (44%), where always saying “no selectivity” gets 25."], "on_the_full_layer": {"the_layer_alone": {"room_above_the_roomiest_site_Å": 2.9, "work_function_eV": 3.36, "dipole_e_Å": 1.52}, "binding": {"value": {"quantity": "adsorption energy of the whole precursor, which is negative where it binds", "eV": {"r²SCAN+rVV10": -0.76, "optB88-vdW": -0.88, "rev-vdW-DF2": -0.66}, "agreement": "The slab's 3 methods with dispersion agree on the sign, and span 0.22 eV, or 29% of r²SCAN+rVV10's value."}, "held_by": "no bond or hydrogen bond, going by distances", "shortest_distances_Å": {"its I to an inhibitor's H": 3.07}, "height_of_its_Hf_above_the_undisturbed_layer's_highest_heavy_atom_Å": 0.4, "bader_charge_of_the_bound_molecule_e": 0.03}, "reactions": [{"sort": "scission of its Hf–I bond", "equation": "HfI₄ → HfI₃* + I*", "outcome": "DFT relaxed its product. The proposed top lay beyond that, and DFT found no saddle or crest near it.", "doubts": ["Some of these results are doubtful; see the notes after them."], "values": [{"quantity": "reaction energy with all the products on the surface, from the layer and the gas apart", "eV": {"r²SCAN+rVV10": -2.25, "optB88-vdW": -2.18, "rev-vdW-DF2": -2.03}, "agreement": "The slab's 3 methods with dispersion agree on the sign, and span 0.22 eV, or 10% of r²SCAN+rVV10's value."}], "states": [{"state": "the products on the surface", "energy_eV": -2.25, "lengths_Å": {"Hf157–I158": 3.34, "I158–Ru94": 3.04}, "height_of_its_Hf_above_the_undisturbed_layer's_highest_heavy_atom_Å": -1.2, "bonded_neighbours_Å": {"Ru94": "9 Ru at 2.55 to 2.72, I158 3.04", "Hf157": "O117 1.94, O121 2.25, I161 2.71, I159 2.77, I160 2.77, I158 3.34", "I158": "Ru95 2.67, Ru99 2.71, Ru94 3.04, Hf157 3.34"}, "bader_charges_e": {"Ru94": 0.04, "Hf157": 2.29, "I158": -0.27}, "work_function_eV": 4.42, "dipole_e_Å": 0.6}], "positions_Å": {"the products on the surface": "Ru94 -0.02 7.79 12.28; Ru95 -2.69 7.77 12.28; Ru99 -1.36 10.11 12.29; O117 -4.79 7.71 15.57; O121 -5.41 10.18 15.21; Hf157 -4.24 9.10 16.80; I158 -1.75 8.73 14.59; I159 -2.49 7.44 18.16; I160 -2.90 11.49 17.20; I161 -6.25 9.08 18.61"}, "notes_on_the_results": {"doubts": ["No top was located before its product, and none is given. A constrained structure beyond that product stands in for one in its rates, which would be about the same without it.", "The search moved inhibitors by up to 2.0 Å across the face, and the energies include that. No barrier to those moves was calculated, so the layer may block more than this shows.", "Bonds that the equation doesn't show have changed in the products on the surface (O103–H114 formed, and O107–H114 parted), and its energy includes that."]}}], "not_searched": ["No further reaction was searched, since in the learned potential the precursor reacts freely with the face itself."], "rates": {"celsius": [150, 250, 350], "gas_pressure_Pa": 10, "log10_collisions_with_a_site_per_second": [4.0, 3.9, 3.9], "the_whole_molecule": {"vibrations": "estimated", "entropy_of_adsorption_J_per_mol_K_at_250_C_and_1_bar": -193, "desorption": {"log10_prefactor_per_second_at_250_C": 17.8, "arrhenius_activation_energy_eV_at_250_C": {"r²SCAN+rVV10": 0.65, "rev-vdW-DF2": 0.54, "optB88-vdW": 0.77}, "log10_rate_constant_per_second": {"r²SCAN+rVV10": [10.0, 11.5, 12.5], "rev-vdW-DF2": [11.3, 12.6, "at once"], "optB88-vdW": [8.6, 10.4, 11.5], "spread": [2.7, 2.2, null]}}, "log10_share_of_sites_taken_if_it_did_not_react": {"r²SCAN+rVV10": [-6.0, -7.6, -8.6], "rev-vdW-DF2": [-7.3, -8.6, -9.5], "optB88-vdW": [-4.6, -6.4, -7.6], "spread": [2.7, 2.2, 1.9]}}, "reactions": [{"equation": "HfI₄ → HfI₃* + I*", "note": "A constrained structure stands in for its transition state, so its rate is rough. By r²SCAN+rVV10 at 350 °C its product mostly falls back, so its rate rests on the assumed further step, and would be higher if that is quicker.", "vibrations": "from the clean face and estimated", "log10_rate_of_first_reaching_its_product_per_site_per_second": {"r²SCAN+rVV10": [4.0, 3.9, 3.9], "rev-vdW-DF2": [4.0, 3.9, 3.9], "optB88-vdW": [4.0, 3.9, 3.9], "spread": [0.0, 0.0, 0.0]}, "log10_rate_per_site_per_second": {"r²SCAN+rVV10": [4.0, 3.9, 3.2], "rev-vdW-DF2": [4.0, 3.9, 1.6], "optB88-vdW": [4.0, 3.9, 2.8], "spread": [0.0, 0.0, 1.6]}}]}}, "on_the_layer_with_one_molecule_missing": {"the_layer_alone": {"room_above_the_roomiest_site_Å": 3.1, "work_function_eV": 3.71, "dipole_e_Å": 1.23}, "binding": {"value": {"quantity": "adsorption energy of the whole precursor, which is negative where it binds", "eV": {"r²SCAN+rVV10": -2.04, "optB88-vdW": -1.89, "rev-vdW-DF2": -1.71}, "agreement": "The slab's 3 methods with dispersion agree on the sign, and span 0.33 eV, or 16% of r²SCAN+rVV10's value."}, "held_by": "bonding of its Hf to an inhibitor's O and bonding of its I to the face's Ru", "shortest_distances_Å": {"its I to the face's Ru": 2.67, "its Hf to an inhibitor's O": 2.06}, "height_of_its_Hf_above_the_undisturbed_layer's_highest_heavy_atom_Å": 1.3, "bader_charge_of_the_bound_molecule_e": 0.18}, "reactions": [{"sort": "scission of its Hf–I bond", "equation": "HfI₄ → HfI₃* + I*"}, {"sort": "the reaction of a pose as DFT relaxed it", "equation": "HfI₄ → its products* (Hf–I parted)", "outcome": "A pose that the learned potential had reached from the gas, with springs keeping the precursor whole, reacted as DFT relaxed it. No barrier before that pose was searched for.", "doubts": ["Some of these results are doubtful; see the notes after them."], "values": [{"quantity": "reaction energy with all the products on the surface, from the layer and the gas apart", "eV": {"r²SCAN+rVV10": -3.98, "optB88-vdW": -3.32, "rev-vdW-DF2": -3.47}, "agreement": "The slab's 3 methods with dispersion agree on the sign, and span 0.66 eV, or 17% of r²SCAN+rVV10's value."}], "states": [{"state": "the products on the surface", "energy_eV": -3.98, "height_of_its_Hf_above_the_undisturbed_layer's_highest_heavy_atom_Å": -0.8, "other_changes_among_the_surface's_own_bonds": "O135–H142 parted", "bonded_neighbours_Å": {"Hf143": "Ru84 2.51, Ru80 2.53, Ru79 2.77, Ru85 3.43, I147 2.85, I146 2.95, I145 3.13"}, "bader_charges_e": {"Hf143": 1.65}, "work_function_eV": 3.85, "dipole_e_Å": 1.08}], "positions_Å": {"the products on the surface": "Ru76 -1.37 0.77 12.29; Ru79 4.06 0.77 12.37; Ru80 1.26 0.74 12.33; Ru84 2.69 3.16 12.32; Ru85 0.02 3.12 12.33; Ru89 1.34 5.46 12.28; Ru90 -1.34 5.45 12.28; Ru96 -0.02 -1.58 12.28; Ru99 5.38 -1.54 12.26; Ru100 2.70 -1.57 12.30; Hf143 2.40 1.73 14.36; I144 0.02 4.73 14.53; I145 -0.10 -0.13 14.63; I146 3.90 -0.80 14.67; I147 2.07 2.52 17.08"}, "notes_on_the_results": {"doubts": ["The search moved inhibitors by up to 4.3 Å across the face, and the energies include that. No barrier to those moves was calculated, so the layer may block more than this shows.", "Bonds that the equation doesn't show have changed in the products on the surface (O131–H142 formed), and its energy includes that."]}}], "not_searched": ["No further reaction was searched, since in the learned potential the precursor reacts freely with the face itself."], "rates": {"celsius": [150, 250, 350], "gas_pressure_Pa": 10, "log10_collisions_with_a_site_per_second": [4.0, 3.9, 3.9], "the_whole_molecule": {"vibrations": "estimated", "entropy_of_adsorption_J_per_mol_K_at_250_C_and_1_bar": -206, "desorption": {"log10_prefactor_per_second_at_250_C": 18.5, "arrhenius_activation_energy_eV_at_250_C": {"r²SCAN+rVV10": 1.98, "rev-vdW-DF2": 1.65, "optB88-vdW": 1.83}, "log10_rate_constant_per_second": {"r²SCAN+rVV10": [-5.1, -0.5, 2.5], "rev-vdW-DF2": [-1.1, 2.7, 5.2], "optB88-vdW": [-3.3, 0.9, 3.7], "spread": [4.0, 3.2, 2.7]}}, "log10_share_of_sites_taken_if_it_did_not_react": {"r²SCAN+rVV10": [0.0, 0.0, 0.0], "rev-vdW-DF2": [0.0, 0.0, -1.3], "optB88-vdW": [0.0, 0.0, -0.2], "spread": [0.0, 0.0, 1.3]}}, "reactions": [{"equation": "HfI₄ → HfI₃* + I*"}, {"equation": "HfI₄ → its products* (Hf–I parted)", "note": "No barrier was found on the path to its product, so its rate is an upper limit.", "vibrations": "estimated", "log10_chance_that_a_colliding_molecule_reacts_before_it_leaves": {"r²SCAN+rVV10": [0.0, 0.0, 0.0], "rev-vdW-DF2": [0.0, 0.0, 0.0], "optB88-vdW": [0.0, 0.0, 0.0], "spread": [0.0, 0.0, 0.0]}, "log10_rate_per_site_per_second_if_it_were_the_only_reaction": {"r²SCAN+rVV10": [4.0, 3.9, 3.9], "rev-vdW-DF2": [4.0, 3.9, 3.9], "optB88-vdW": [4.0, 3.9, 3.9], "spread": [0.0, 0.0, 0.0]}}]}}, "run_times": ["annealing of the layer with the learned potential PET-MAD and D3(BJ), 2 runs (142 to 156 atoms): 368 to 1,470 s each on 16 vCPUs (AMD EPYC).", "search for the precursor's poses on the layer with the learned potential PET-MAD and D3(BJ), 2 runs (147 to 161 atoms): 587 to 652 s each on 16 vCPUs (AMD EPYC).", "search for the precursor's reaction in the layer with the learned potential PET-MAD and D3(BJ), 2 runs (147 to 161 atoms): 3,035 to 4,016 s each on 16 vCPUs (AMD EPYC, Intel Xeon).", "r²SCAN+rVV10 relaxation of a molecule in the DFT code, with the learned potential PET-MAD choosing the steps (5 atoms): 18 s on 8 vCPUs (AMD EPYC).", "r²SCAN+rVV10 single point of a molecule in the DFT code, with a search for lower electronic states (5 atoms): 34 s on 8 vCPUs (AMD EPYC).", "r²SCAN+rVV10 relaxation, with the learned potential PET-MAD choosing the steps, 13 runs (142 to 161 atoms): 108 to 1,569 s each on 16 vCPUs (AMD EPYC, Intel Xeon).", "anneals by molecular dynamics, and relaxations with a learned potential, and not DFT, 5 runs (147 to 161 atoms): 69 to 169 s each on one shared H100.", "r²SCAN+rVV10 single point, with a search for lower electronic states, 9 runs (142 to 161 atoms): 1,519 to 6,560 s each on 16 vCPUs (AMD EPYC, Intel Xeon).", "r²SCAN+rVV10 search for a saddle in the DFT code, with the learned potential PET-MAD choosing the steps, 3 runs (147 to 161 atoms): 1,296 to 3,102 s each on 16 vCPUs (AMD EPYC).", "rev-vdW-DF2 single point, with a search for lower electronic states, 9 runs (142 to 161 atoms): 594 to 5,109 s each on 16 vCPUs (AMD EPYC, Intel Xeon).", "optB88-vdW single point, with a search for lower electronic states, 9 runs (142 to 161 atoms): 642 to 3,013 s each on 16 vCPUs (AMD EPYC, Intel Xeon).", "rev-vdW-DF2 single point of a molecule in the DFT code, with a search for lower electronic states (5 atoms): 20 s on 8 vCPUs (AMD EPYC).", "optB88-vdW single point of a molecule in the DFT code, with a search for lower electronic states (5 atoms): 61 s on 8 vCPUs (Intel Xeon)."]}